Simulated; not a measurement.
{"formula": "InF3", "space_group": "R-3c", "property": "effective masses", "method": {"name": "r²SCAN without spin–orbit coupling or phonons, as the bare bands' conductivity masses, averaged over each edge's carriers at 300 K", "program": "The DFT code and BoltzTraP2 26.3.1"}, "notes": ["A carrier's mass is the harmonic mean over directions.", "The distance to the next band is the least at one k-point, among the states within 0.1 eV of the edge.", "Coordinates of k are in the reciprocal axes of the conventional cell.", "The remaining notes are on the crystal's structure and ground state.", "The gap of a halide in r²SCAN is typically 25 to 35% too narrow, by our tests."], "caution": "Some of these results are doubtful; see the notes after them.", "structure": {"cell": {"a": 5.296, "c": 14.602}, "sites": [["In", "6b", 0, 0, 0], ["F", "18e", 0.3671, 0, 0.25]], "relaxed_in": "r²SCAN", "starting_structure": "a measured one from the Crystallography Open Database"}, "values": {"electron_mass_mₑ": 0.51, "electron_masses_by_direction_mₑ": {"in the ab plane": 0.53, "along c": 0.47}, "electron_density_of_states_mass_mₑ": 0.5, "effective_density_of_conduction_states_at_300_K_per_cm3": 9e+18, "conduction_bottom_at": "Γ", "distance_to_the_next_conduction_band_eV": "over 5", "hole_mass_mₑ": 5.8, "hole_masses_by_direction_mₑ": {"in the ab plane": 6.2, "along c": 5.1}, "hole_density_of_states_mass_mₑ": 11, "effective_density_of_valence_states_at_300_K_per_cm3": 8.9e+20, "valence_top_at": "zone-boundary point k = (0, 0.5, 1)", "distance_to_the_next_valence_band_eV": 0.0}, "ground_state": {"method": "r²SCAN", "program": "dft", "energy_above_hull_meV_per_atom": 0, "magnetic_order": "none"}, "notes_on_the_results": {"notes": ["Electrons, whose edge lies at Γ: 0.53 mₑ in the ab plane and 0.47 along c, with a harmonic mean of 0.51. Their density-of-states mass, with all bands and valleys, is 0.50 mₑ. At the edge's own wavevector, the next band lies 5.76 eV higher. Among the states within 0.1 eV of the edge, that vertical distance falls to about 5.43 eV."], "on_the_method": {"known_error": "We have no test on bands as narrow as its holes', whose masses depend strongly on the functional, and whose real carriers often hop as small polarons, while in our tests the electrons' masses of 12 semiconductors were 8% off HSE06's."}}, "run_times": {"this_property": ["r²SCAN single point with band energies, 3 runs (8 atoms, 108 k-points): from 3 s (bands at 3 k-points) to 5 s (bands at 114 k-points) on 4 vCPUs (AMD EPYC), summing to 12 s.", "r²SCAN single point with band energies, 3 runs (8 atoms, 108 k-points): from 4 s (bands at 288 k-points) to 6 s (bands at 320 k-points) on 16 vCPUs, summing to 15 s.", "BoltzTraP2, band interpolation and Boltzmann transport (8 atoms, 9 bands, 424 irreducible k-points): 27 s on 4 vCPUs (AMD EPYC).", "Together these used 6.6 vCPU-minutes."]}}